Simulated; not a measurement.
{"material": "amorphous Hf₇₇Ti₂₃ oxide", "family": "amorphous high-κ oxides", "design": {"base": "Hf", "second": "Ti", "second_percent": 23, "third": null, "third_percent": 0, "fourth": null, "fourth_percent": 0, "nitrogen": 0}, "nominal_atomic_percent": {"Hf": 25.67, "O": 66.67, "Ti": 7.67}, "method": "One cell of this glass, which learned potentials quenched from the melt and DFT then relaxed. One cell's values scatter about the glass's. Springs kept the hot anions from pairing. So fast a quench leaves more disorder than a real glass has, and the composition may really crystallise or unmix. VASP then calculated the cells in r²SCAN+rVV10 at one k-point, without spin. A cell counts as relaxed if no force is over 0.15 eV/Å. A learned potential proposes how the ions follow a strain or a field, and directions in which it slides are pinned. That can leave one cell's modulus a fifth too high. The moduli are Voigt's averages, an upper bound. Neighbours are counted within 1.32 times the cation's usual distance to its three nearest anions, and their means are over the cations. The mean bond length averages each kind of bond's median. The formation energy is from the elements' crystals and molecules, whose runs had their own cutoff and k-meshes, with no correction. The electrons' responses are plain r²SCAN's. The spectrum is of independent electrons on a finer mesh, with the empty bands raised by HSE06's shift. Tauc's line is fitted where α is 30,000 to 200,000 per cm, and no gap is given where it ends well below the cells' lowest transitions. The index is at 633 nm, from ε∞ in a finite field, with that spectrum's dispersion.", "check_against_measurements": {"summary": "Against measurements on dense films and bulk glasses of oxides and oxynitrides, this method's mean error, and its root-mean-square error in a change, were: density 1% low and 5% (45 cases); Young's modulus 18% low and 21% (29 cases); index 1% high and 3% (34 cases); dielectric constant κ 3% low and 37% (76 cases); Tauc gap 13% low and 23% (31 cases, and 1 with no value). Over amorphous materials of all sorts, they were 1% high and 2% for 50 bond lengths, and 1% high and 13% for 53 coordination numbers. No formation energy or thermal conductivity was compared.", "properties": {"density": {"bar": "met", "least_change_taken_as_resolved": "12%"}, "Young's modulus": {"bar": "missed, with an error in a change of 21% (23% among films), against a bar of 11% and 64% for predicting no change", "least_change_taken_as_resolved": "26%"}, "refractive index": {"bar": "missed, with an error in a change of 4.1% among films, against a bar of 3.5% and 19% for predicting no change", "least_change_taken_as_resolved": "7%"}, "dielectric constant κ": {"bar": "missed, with an error in a change of 37% (45% among films), against a bar of 15% and 90% for predicting no change", "least_change_taken_as_resolved": "57%"}, "Tauc gap": {"bar": "missed, with an error in a change of 23%, against a bar of 9% and 39% for predicting no change", "least_change_taken_as_resolved": "26%"}, "mean bond length": {"bar": "missed, with an error in a change of 2.7% among films, against a bar of 2% and 22% for predicting no change", "least_change_taken_as_resolved": "4%"}, "mean coordination number": {"bar": "missed, with an error in a change of 13% (15% among films), against a bar of 10% and 69% for predicting no change", "least_change_taken_as_resolved": "17%"}}}, "atoms_in_the_cell": {"Hf": 26, "O": 68, "Ti": 8}, "density_g_per_cm3": 8.549, "youngs_modulus_gpa": 156.312, "mean_coordination": 6.529, "mean_bond_length_angstrom": 2.087, "formation_energy_ev_per_atom": -3.649, "static_dielectric_constant": 23.771, "refractive_index": 2.202, "tauc_gap_ev": 3.949, "bulk_modulus_gpa": 151.408, "shear_modulus_gpa": 58.855, "electronic_dielectric_constant": 4.669, "hse06_gap_between_levels_at_gamma_ev": 3.946, "failures": [], "structure_from_the_learned_potential": {"cubic_cell_side_angstrom": 10.614, "positions_angstrom": {"Hf": [[0.479, 7.011, 7.382], [6.308, 2.661, 5.323], [8.562, 2.446, 2.218], [9.461, 9.936, 1.815], [1.925, 0.219, 2.644], [6.202, 10.23, 7.46], [7.098, 0.524, 10.534], [5.406, 10.46, 3.649], [8.699, 2.093, 7.718], [1.303, 3.319, 7.708], [6.78, 3.748, 10.108], [8.997, 4.691, 5.181], [6.993, 6.528, 7.236], [3.754, 5.9, 0.611], [3.259, 0.364, 6.143], [0.545, 2.182, 4.792], [3.26, 4.441, 5.157], [6.054, 4.946, 2.639], [8.268, 10.567, 4.778], [8.836, 8.506, 9.183], [10.612, 7.457, 3.993], [0.773, 7.701, 0.768], [4.159, 9.308, 0.228], [1.007, 0.468, 9.628], [3.449, 7.759, 3.426], [0.727, 4.348, 2.379]], "O": [[7.617, 6.136, 5.455], [3.354, 6.483, 5.043], [1.593, 6.874, 2.735], [6.549, 9.666, 5.412], [0.678, 9.228, 2.536], [2.256, 2.368, 6.036], [5.353, 4.628, 0.786], [3.617, 5.493, 9.343], [7.294, 1.133, 6.462], [1.261, 8.229, 5.562], [10.115, 8.867, 7.519], [2.906, 10.422, 9.728], [4.049, 1.993, 0.58], [1.14, 0.785, 0.928], [9.567, 7.786, 2.019], [4.935, 6.619, 7.107], [1.713, 2.352, 2.905], [7.158, 2.04, 9.068], [7.725, 9.579, 2.914], [0.526, 5.07, 8.388], [5.44, 10.438, 9.515], [4.389, 6.18, 2.605], [10.153, 3.205, 1.371], [1.447, 4.277, 4.355], [6.396, 5.168, 8.598], [7.001, 1.303, 3.755], [5.313, 7.664, 0.495], [2.785, 4.624, 7.104], [8.173, 10.5, 8.697], [10.379, 6.175, 5.657], [8.937, 6.526, 8.03], [5.033, 3.965, 6.158], [9.807, 0.814, 6.001], [8.888, 0.946, 0.814], [0.012, 5.698, 0.76], [9.584, 9.022, 4.802], [2.305, 2.194, 9.071], [7.046, 8.384, 7.999], [7.848, 9.169, 0.364], [6.803, 2.254, 0.994], [5.394, 8.441, 3.199], [4.517, 1.134, 7.595], [4.516, 3.649, 3.482], [3.822, 1.011, 2.907], [4.914, 3.235, 9.082], [4.836, 1.19, 5.149], [1.588, 10.525, 7.35], [3.192, 9.332, 2.018], [10.504, 1.871, 8.62], [2.566, 4.387, 1.422], [3.64, 9.34, 4.773], [1.468, 0.29, 4.713], [10.442, 9.464, 10.479], [7.809, 4.449, 1.438], [9.666, 0.801, 3.271], [0.1, 7.317, 9.47], [7.841, 3.54, 6.488], [9.746, 5.639, 3.268], [7.218, 3.906, 3.944], [5.686, 10.203, 1.418], [10.345, 3.335, 6.395], [7.145, 6.691, 2.448], [4.344, 9.345, 7.151], [8.739, 3.975, 9.315], [2.686, 7.629, 0.217], [2.379, 7.43, 7.775], [9.674, 3.221, 3.885], [8.388, 6.644, 10.476]], "Ti": [[3.506, 2.713, 2.111], [3.599, 7.753, 6.569], [8.738, 6.105, 1.605], [6.603, 8.406, 1.766], [0.358, 9.824, 6.148], [4.003, 1.557, 9.329], [9.713, 5.473, 9.535], [4.556, 4.752, 8.044]]}}, "structure_relaxed_by_dft": {"cubic_cell_side_angstrom": 10.588, "positions_angstrom": {"Hf": [[0.474, 6.989, 7.367], [6.287, 2.66, 5.303], [8.529, 2.449, 2.215], [9.451, 9.918, 1.809], [1.923, 0.22, 2.654], [6.188, 10.218, 7.442], [7.074, 0.527, 10.51], [5.387, 10.431, 3.631], [8.678, 2.1, 7.7], [1.298, 3.303, 7.694], [6.768, 3.742, 10.075], [8.974, 4.684, 5.161], [6.984, 6.508, 7.216], [3.748, 5.879, 0.605], [3.25, 0.37, 6.112], [0.532, 2.176, 4.782], [3.254, 4.444, 5.136], [6.045, 4.937, 2.627], [8.249, 10.544, 4.767], [8.801, 8.482, 9.157], [10.588, 7.445, 3.982], [0.772, 7.687, 0.766], [4.157, 9.274, 0.22], [1.001, 0.463, 9.604], [3.445, 7.746, 3.414], [0.726, 4.329, 2.383]], "O": [[7.581, 6.121, 5.418], [3.356, 6.483, 5.04], [1.589, 6.847, 2.733], [6.524, 9.647, 5.387], [0.686, 9.19, 2.539], [2.24, 2.35, 6.035], [5.343, 4.613, 0.778], [3.577, 5.458, 9.32], [7.267, 1.138, 6.442], [1.267, 8.211, 5.556], [10.086, 8.843, 7.508], [2.892, 10.385, 9.705], [4.031, 1.978, 0.575], [1.128, 0.766, 0.936], [9.545, 7.771, 2.012], [4.925, 6.589, 7.114], [1.696, 2.347, 2.91], [7.131, 2.029, 9.043], [7.716, 9.55, 2.912], [0.528, 5.058, 8.363], [5.426, 10.393, 9.484], [4.377, 6.154, 2.605], [10.123, 3.205, 1.351], [1.44, 4.272, 4.358], [6.38, 5.145, 8.575], [6.991, 1.303, 3.737], [5.317, 7.632, 0.486], [2.765, 4.618, 7.073], [8.147, 10.474, 8.668], [10.344, 6.17, 5.644], [8.918, 6.494, 8.0], [5.016, 3.96, 6.151], [9.773, 0.823, 6.001], [8.853, 0.95, 0.822], [0.019, 5.684, 0.765], [9.568, 9.006, 4.797], [2.293, 2.187, 9.067], [7.027, 8.361, 7.974], [7.835, 9.151, 0.366], [6.763, 2.256, 0.996], [5.391, 8.409, 3.195], [4.51, 1.124, 7.575], [4.517, 3.64, 3.486], [3.808, 1.028, 2.91], [4.904, 3.219, 9.061], [4.825, 1.197, 5.134], [1.579, 10.508, 7.341], [3.196, 9.32, 2.01], [10.478, 1.864, 8.598], [2.564, 4.372, 1.43], [3.626, 9.369, 4.709], [1.454, 0.283, 4.714], [10.415, 9.436, 10.451], [7.796, 4.435, 1.417], [9.658, 0.804, 3.274], [0.09, 7.291, 9.445], [7.813, 3.542, 6.465], [9.72, 5.626, 3.26], [7.218, 3.89, 3.915], [5.67, 10.175, 1.413], [10.318, 3.339, 6.378], [7.137, 6.667, 2.423], [4.329, 9.321, 7.1], [8.724, 3.951, 9.258], [2.684, 7.61, 0.231], [2.37, 7.414, 7.794], [9.657, 3.222, 3.859], [8.374, 6.623, 10.444]], "Ti": [[3.506, 2.711, 2.108], [3.586, 7.719, 6.583], [8.738, 6.075, 1.599], [6.605, 8.378, 1.772], [0.356, 9.806, 6.144], [3.993, 1.552, 9.308], [9.701, 5.447, 9.515], [4.541, 4.736, 8.022]]}}, "run_times": ["melt and quench on the learned potential PET-MAD-S 1.6 (with VASP's single points, to correct its pressure), 5 runs (99 to 102 atoms): 3,957 to 6,307 s each on 4 vCPUs (AMD EPYC, Intel Xeon).", "r²SCAN+rVV10 relaxation in VASP, 6 runs (99 to 102 atoms): 513 to 1,749 s each on 16 vCPUs (AMD EPYC, Intel Xeon).", "r²SCAN response to a field in VASP, 4 runs (99 to 102 atoms): 1,125 to 2,092 s each on 16 vCPUs (AMD EPYC, Intel Xeon).", "r²SCAN+rVV10 force constants in VASP, 4 runs (99 to 102 atoms): 875 to 1,126 s each on 16 vCPUs (AMD EPYC).", "r²SCAN+rVV10 elastic constants in VASP, 6 runs (99 to 102 atoms): 1,048 to 4,682 s each on 16 vCPUs (AMD EPYC, Intel Xeon).", "HSE06 levels in VASP, 4 runs (99 to 102 atoms): 263 to 376 s each on 16 vCPUs (AMD EPYC).", "r²SCAN optical spectrum in VASP, 4 runs (99 to 102 atoms): 573 to 692 s each on 16 vCPUs (AMD EPYC, Intel Xeon).", "melt and quench on the learned potential PET-MAD-S 1.6 (102 atoms): 8,652 s on 4 vCPUs (AMD EPYC)."]}